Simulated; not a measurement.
{"property": "hyperfine couplings of a paramagnetic defect, as ESR and ENDOR would see them", "host": "orthorhombic Si₂N₂O", "formula": "Si2N2O", "defect": "Al on a site of Si next to a vacancy of O", "symbol": "Al_Si–v_O", "charge": 0, "spin_S": "1/2", "method": "Every coupling is calculated by DFT, and not measured, in the plane-wave PAW program VASP 6.6.1 (a patched build), with the tensors as in Szász, Hornos, Marsman and Gali (Phys. Rev. B 88, 075202). Each is under its method's name: the screened hybrid HSE06; DD-PBE0, an unscreened hybrid with a share of 1/ε∞ = 0.311 of exact exchange (with ε∞ from r²SCAN in our DFT code); the meta-GGA r²SCAN; or the GGA PBEsol. With less exact exchange a trapped carrier tends to spread further. The cell has 160 sites, on r²SCAN's lattice from our DFT code, with the Γ point alone, a cutoff of 400 eV and the PAW files Al_GW, N, O and Si_GW. The starting structure and the spin came from an earlier search over sites, shapes and spins, in r²SCAN and HSE06 in our DFT code. HSE06 relaxed it at that spin, aiming at forces under 0.05 eV/Å. Each method was then made self-consistent at that one structure and spin, from HSE06's orbitals. The contact term includes VASP's perturbative term for the core's polarisation at N and O, which VASP finds with a GGA's potential in every method. It leaves out the frozen core's polarisation at Al and Si. The calculation is scalar-relativistic, with no spin–orbit coupling, and so has no g shift and no orbital term. It has no vibrations either. Nuclear spins, moments and abundances are from EasySpin's table, after Stone (IAEA INDC(NDS)-0658 and 0650).", "lab_check": "For nuclei other than transition-metal guests' own, the method passed its check against 73 measured couplings of 45 centres: HSE06's median error in a coupling's size was 7%, with 65 within 30%. DD-PBE0's was 7%, r²SCAN's 10% and PBEsol's 19%. HSE06's median error in 16 measured quadrupole couplings' sizes was 8%, and 58 of 71 centres had the point group of their source's model. Signs weren't checked, and many of the measured values were read from abstracts or from others' tables. Another 8 measured centres have no finished calculation.", "known_error": "In tests in HSE06 on a few centres, the largest coupling of the atom with the most spin changed by up to 7% in a cell twice as large (5 centres, in SiC, AlN, Si₃N₄ and HfO₂), by up to 3% with a higher cutoff and finer grids (9 centres), and by under 1% when relaxed further (10). In the first two of those tests, weaker couplings changed by up to 11% and 6%. All of those were at the Γ point. For five more centres in smaller cells of InGaZnO₄, In₂O₃ and ZnO, three of them at a mean-value point, the higher cutoff and finer grids changed none by over 4%. In narrower gaps the spin reaches further, and the errors are larger: for Se⁺ in Si, in PBEsol, 512 sites on a mesh changed the nearest Si's coupling by about 20%, and a weaker one by over a factor of two. Each PAW file was tested on a few small radicals or free ions, against all-electron X2C in PySCF in the same functional, with the coupling's operator by our own code. Each isotope below has VASP's error in a for the worst test with s-like spin, and for the worst with pure p or d spin, whose a comes from polarisation alone, where there was such a test. Those errors are percentages of the all-electron HSE06 value, and a positive one lies on the side away from zero. With p or d spin, much of r²SCAN's and PBEsol's difference from HSE06 in a is this error in the core's treatment, so b and the atoms' spins compare the functionals more fairly. The field gradients weren't tested in that way. Quadrupole couplings of B, Zn, Ga, Ge and In may be somewhat off. Searching 61 defects again, with three times the random moves, found a lower state at 7 of their 183 stable charges (4%).", "definitions": "Couplings are for H = S·A·I, with the state's whole spin S, and include the sign of the isotope's magnetic moment. The isotropic part a is the contact term. The axial part b is half of the dipolar principal value of largest size, so an axial tensor has a + 2b along its axis and a − b across it. At g = 2, 28.0 MHz splits a line by 1 mT. Vzz is the electric field gradient's principal value of largest size, and η is |Vxx − Vyy|/|Vzz|. In the methods other than HSE06, b and Vzz are from the principal values whose axes lie nearest to HSE06's. An atom's spin is the net spin, in electrons, of all the space that is nearer to it than to any other atom, so a vacancy's is shared among its neighbours. The parts by angular momentum are those within its PAW sphere, which misses much of a diffuse orbital and can take in some of a neighbour's. Places are in Å from the defect's middle. They and the axes are in the Cartesian frame of the primitive cell below. A small v is a vacancy.", "notes": ["In the search this charge was never the lowest, at any Fermi level in the gap, so it would be seen only out of equilibrium, as after light or irradiation.", "The quadrupole coupling of Al may be somewhat too small, through its PAW file."], "structure_in_HSE06": {"in_words": "One Al lies on a 4-fold site of Si, with 3 N at 1.79 to 1.80 Å. A 2-fold site of O is empty, 1.62 Å from the Al.", "atoms_as_element_x_y_z_spin": ["Al -0.78 -0.17 -0.14 0.20", "Si 2.37 -0.19 -0.12 0.44", "N -1.63 1.16 0.69 0.02", "N -1.09 -0.29 -1.90 0.03", "N -1.09 -1.75 0.67 0.03"]}, "spin_on_all_atoms_by_element": {"HSE06": {"Al": 0.2, "N": 0.3, "O": 0.02, "Si": 0.47}, "DD-PBE0": {"Al": 0.2, "N": 0.3, "O": 0.02, "Si": 0.47}, "r²SCAN": {"Al": 0.2, "N": 0.32, "O": 0.03, "Si": 0.46}, "PBEsol": {"Al": 0.2, "N": 0.33, "O": 0.03, "Si": 0.44}}, "isotopes": {"²⁷Al": {"I": "5/2", "γ/2π_MHz/T": 11.103, "Q_barn": 0.1466, "natural_abundance_percent": 100.0, "tests_on_radicals": {"with s-like spin": {"all_electron_a_in_HSE06_MHz": 640, "VASP's_error_percent": {"HSE06": -1, "r²SCAN": -5, "PBEsol": 0}}, "with pure p spin": {"all_electron_a_in_HSE06_MHz": -118, "VASP's_error_percent": {"HSE06": 4, "r²SCAN": 11, "PBEsol": -4}}, "VASP's_error_in_b_in_HSE06_percent": 0}}, "²⁹Si": {"I": "1/2", "γ/2π_MHz/T": -8.465, "natural_abundance_percent": 4.6832, "tests_on_radicals": {"with s-like spin": {"all_electron_a_in_HSE06_MHz": -416, "VASP's_error_percent": {"HSE06": 1, "r²SCAN": -5, "PBEsol": 2}}, "with pure p spin": {"all_electron_a_in_HSE06_MHz": -145, "VASP's_error_percent": {"HSE06": 3, "r²SCAN": -15, "PBEsol": 8}}, "VASP's_error_in_b_in_HSE06_percent": -1}}, "¹⁴N": {"I": "1", "γ/2π_MHz/T": 3.078, "Q_barn": 0.02044, "natural_abundance_percent": 99.632, "tests_on_radicals": {"with s-like spin": {"all_electron_a_in_HSE06_MHz": 127, "VASP's_error_percent": {"HSE06": 2, "r²SCAN": 13, "PBEsol": 5}}, "with pure p spin": {"all_electron_a_in_HSE06_MHz": 26.2, "VASP's_error_percent": {"HSE06": 6, "r²SCAN": 67, "PBEsol": 22}}, "VASP's_error_in_b_in_HSE06_percent": 3}}, "¹⁷O": {"I": "5/2", "γ/2π_MHz/T": -5.774, "Q_barn": -0.0256, "natural_abundance_percent": 0.038, "tests_on_radicals": {"with s-like spin": {"all_electron_a_in_HSE06_MHz": -275, "VASP's_error_percent": {"HSE06": 3, "r²SCAN": 15, "PBEsol": 6}}, "with pure p spin": {"all_electron_a_in_HSE06_MHz": -58.8, "VASP's_error_percent": {"HSE06": 5, "r²SCAN": 69, "PBEsol": 19}}, "VASP's_error_in_b_in_HSE06_percent": 2}}}, "about_the_shells": "No symmetry was imposed on the runs. The approximate point group has those of the crystal's operations that keep the nearby atoms within 0.07 Å (0.2 Å in a flexible network, if its bonds match), and the main spins and their couplings within 15%, in HSE06 or on a mesh if one was run. Spins and tensors are averaged over it, since the supercell and its k-point often have less symmetry than the defect. Where they split like nuclei by more than that, the group found is too low. A shell is the nuclei of one element that lie about as far from the defect's middle and whose principal values match within about 5% of the largest, by symmetry or by chance. Its values are their mean, and its place, neighbours and axis are those of one of them. Only the defect's own atoms, those with the most spin and the most strongly coupled are given, and none that lies nearly as close to the defect's image in the next cell. The values are for one frozen structure, whose spin can be gathered on fewer atoms than ESR finds. A real centre that hops or tunnels between like distortions shows their average, and one on another of the host's sites may differ.", "approximate_point_group": "C1", "shells": [{"nucleus": "²⁷Al", "count": 1, "role": "the defect's own", "place_Å": "-0.78 -0.17 -0.14", "from_the_nearest_atom_with_the_most_spin_Å": 3.14, "neighbours": "3 N at 1.79 to 1.80 Å", "spin_on_each_atom": {"HSE06": 0.202, "DD-PBE0": 0.202, "r²SCAN": 0.197, "PBEsol": 0.197}, "spin_in_its_sphere_in_HSE06": {"s": 0.008, "p": 0.025, "d": 0.009}, "isotropic_a_MHz": {"HSE06": 66.6, "DD-PBE0": 63.9, "r²SCAN": 78.1, "PBEsol": 84.3}, "axial_b_MHz": {"HSE06": 12.0, "DD-PBE0": 12.0, "r²SCAN": 11.9, "PBEsol": 11.8}, "principal_values_in_HSE06_MHz": [90.7, 54.6, 54.4], "axis_of_b_in_HSE06": "0.98 0.14 0.11", "quadrupole_coupling_eQVzz/h_MHz": {"HSE06": 21.2, "DD-PBE0": 21.6, "r²SCAN": 19.9, "PBEsol": 19.7}, "η_in_HSE06": 0.15}, {"nucleus": "²⁹Si", "count": 1, "role": "the one with the most spin in HSE06", "place_Å": "2.37 -0.19 -0.12", "neighbours": "3 N at 1.71 Å", "spin_on_each_atom": {"HSE06": 0.445, "DD-PBE0": 0.451, "r²SCAN": 0.435, "PBEsol": 0.408}, "spin_in_its_sphere_in_HSE06": {"s": 0.04, "p": 0.1, "d": 0.021}, "isotropic_a_MHz": {"HSE06": -356, "DD-PBE0": -359, "r²SCAN": -375, "PBEsol": -344}, "axial_b_MHz": {"HSE06": -37.2, "DD-PBE0": -38.0, "r²SCAN": -36.4, "PBEsol": -33.0}, "principal_values_in_HSE06_MHz": [-430, -319, -318], "axis_of_b_in_HSE06": "0.98 -0.16 -0.12"}, {"nucleus": "¹⁴N", "count": 1, "place_Å": "2.70 -1.68 0.65", "from_the_nearest_atom_with_the_most_spin_Å": 1.71, "neighbours": "3 Si at 1.71 to 1.74 Å", "spin_on_each_atom": {"HSE06": 0.066, "DD-PBE0": 0.066, "r²SCAN": 0.067, "PBEsol": 0.068}, "spin_in_its_sphere_in_HSE06": {"s": 0.008, "p": 0.042}, "isotropic_a_MHz": {"HSE06": 23.1, "DD-PBE0": 23.4, "r²SCAN": 24.8, "PBEsol": 21.8}, "core's_part_of_a_in_HSE06_MHz": -2.86, "axial_b_MHz": {"HSE06": 3.38, "DD-PBE0": 3.38, "r²SCAN": 3.52, "PBEsol": 3.3}, "principal_values_in_HSE06_MHz": [29.8, 19.8, 19.5], "axis_of_b_in_HSE06": "0.83 -0.45 0.33", "quadrupole_coupling_eQVzz/h_MHz": {"HSE06": -2.26, "DD-PBE0": -2.28, "r²SCAN": -2.16, "PBEsol": -2.11}, "η_in_HSE06": 0.2}, {"nucleus": "¹⁴N", "count": 1, "place_Å": "3.20 1.09 0.65", "from_the_nearest_atom_with_the_most_spin_Å": 1.71, "neighbours": "3 Si at 1.71 to 1.74 Å", "spin_on_each_atom": {"HSE06": 0.074, "DD-PBE0": 0.074, "r²SCAN": 0.076, "PBEsol": 0.077}, "spin_in_its_sphere_in_HSE06": {"s": 0.007, "p": 0.049}, "isotropic_a_MHz": {"HSE06": 18.4, "DD-PBE0": 18.8, "r²SCAN": 20.4, "PBEsol": 17.0}, "core's_part_of_a_in_HSE06_MHz": -3.55, "axial_b_MHz": {"HSE06": 3.9, "DD-PBE0": 3.9, "r²SCAN": 4.14, "PBEsol": 3.82}, "principal_values_in_HSE06_MHz": [26.2, 14.7, 14.4], "axis_of_b_in_HSE06": "0.99 0.13 0.08", "quadrupole_coupling_eQVzz/h_MHz": {"HSE06": -2.0, "DD-PBE0": -2.02, "r²SCAN": -1.89, "PBEsol": -1.85}, "η_in_HSE06": 0.32}, {"nucleus": "¹⁴N", "count": 1, "place_Å": "2.71 -0.31 -1.79", "from_the_nearest_atom_with_the_most_spin_Å": 1.71, "neighbours": "3 Si at 1.71 to 1.74 Å", "spin_on_each_atom": {"HSE06": 0.071, "DD-PBE0": 0.07, "r²SCAN": 0.072, "PBEsol": 0.074}, "spin_in_its_sphere_in_HSE06": {"s": 0.007, "p": 0.047}, "isotropic_a_MHz": {"HSE06": 17.6, "DD-PBE0": 18.0, "r²SCAN": 19.4, "PBEsol": 16.0}, "core's_part_of_a_in_HSE06_MHz": -3.38, "axial_b_MHz": {"HSE06": 3.74, "DD-PBE0": 3.72, "r²SCAN": 3.9, "PBEsol": 3.69}, "principal_values_in_HSE06_MHz": [25.1, 14.0, 13.8], "axis_of_b_in_HSE06": "0.85 -0.33 -0.41", "quadrupole_coupling_eQVzz/h_MHz": {"HSE06": -2.07, "DD-PBE0": -2.09, "r²SCAN": -1.96, "PBEsol": -1.9}, "η_in_HSE06": 0.21}, {"nucleus": "²⁹Si", "count": 1, "place_Å": "3.65 -2.92 -0.11", "from_the_nearest_atom_with_the_most_spin_Å": 3.02, "neighbours": "1 O at 1.62 Å and 3 N at 1.72 to 1.74 Å", "spin_on_each_atom": {"HSE06": 0.006, "DD-PBE0": 0.006, "r²SCAN": 0.007, "PBEsol": 0.007}, "spin_in_its_sphere_in_HSE06": {"s": 0.001, "p": 0.003, "d": 0.001}, "isotropic_a_MHz": {"HSE06": -11.9, "DD-PBE0": -11.8, "r²SCAN": -12.4, "PBEsol": -12.3}, "axial_b_MHz": {"HSE06": -1.33, "DD-PBE0": -1.33, "r²SCAN": -1.36, "PBEsol": -1.3}, "principal_values_in_HSE06_MHz": [-14.5, -10.7, -10.4], "axis_of_b_in_HSE06": "-0.25 0.70 0.67"}, {"nucleus": "¹⁴N", "count": 1, "place_Å": "-1.09 -1.75 0.67", "from_the_nearest_atom_with_the_most_spin_Å": 3.88, "neighbours": "2 Si at 1.69 to 1.70 Å and 1 Al at 1.80 Å", "spin_on_each_atom": {"HSE06": 0.028, "DD-PBE0": 0.027, "r²SCAN": 0.029, "PBEsol": 0.031}, "spin_in_its_sphere_in_HSE06": {"s": 0.003, "p": 0.017}, "isotropic_a_MHz": {"HSE06": 9.08, "DD-PBE0": 9.12, "r²SCAN": 10.1, "PBEsol": 9.04}, "core's_part_of_a_in_HSE06_MHz": -1.16, "axial_b_MHz": {"HSE06": 1.43, "DD-PBE0": 1.42, "r²SCAN": 1.55, "PBEsol": 1.49}, "principal_values_in_HSE06_MHz": [11.9, 7.69, 7.62], "axis_of_b_in_HSE06": "0.83 0.45 -0.33", "quadrupole_coupling_eQVzz/h_MHz": {"HSE06": -1.78, "DD-PBE0": -1.79, "r²SCAN": -1.68, "PBEsol": -1.65}, "η_in_HSE06": 0.54}, {"nucleus": "¹⁷O", "count": 2, "place_Å": "5.21 -2.58 0.14", "from_the_nearest_atom_with_the_most_spin_Å": 3.72, "neighbours": "2 Si at 1.62 to 1.63 Å", "spin_on_each_atom": {"HSE06": 0.003, "DD-PBE0": 0.003, "r²SCAN": 0.003, "PBEsol": 0.004}, "spin_in_its_sphere_in_HSE06": {"p": 0.002}, "isotropic_a_MHz": {"HSE06": -4.04, "DD-PBE0": -3.9, "r²SCAN": -4.66, "PBEsol": -4.79}, "core's_part_of_a_in_HSE06_MHz": 0.26, "axial_b_MHz": {"HSE06": -0.47, "DD-PBE0": -0.45, "r²SCAN": -0.53, "PBEsol": -0.59}, "principal_values_in_HSE06_MHz": [-4.98, -3.61, -3.52], "axis_of_b_in_HSE06": "0.72 -0.52 -0.46", "quadrupole_coupling_eQVzz/h_MHz": {"HSE06": -5.42, "DD-PBE0": -5.45, "r²SCAN": -5.16, "PBEsol": -5.1}, "η_in_HSE06": 0.08}], "agreement_between_methods": {"about": "Each is against HSE06. The overlap is 1 − Σ|s − s′|/Σ(|s| + |s′|) over all atoms, and is 1 where their spins are the same. The counts and the mean are over the shells above that have a principal value of 5 MHz or more in HSE06, and the mean is of the changes' sizes, in the principal value whose axis lies nearest to that of HSE06's largest.", "DD-PBE0": {"overlap_of_the_atoms'_spins": 0.99, "shells_with_the_same_sign_of_a": "7 of 7", "same_strongest_shell": true, "mean_change_in_the_largest_principal_value_percent": 1}, "r²SCAN": {"overlap_of_the_atoms'_spins": 0.98, "shells_with_the_same_sign_of_a": "7 of 7", "same_strongest_shell": true, "mean_change_in_the_largest_principal_value_percent": 8}, "PBEsol": {"overlap_of_the_atoms'_spins": 0.96, "shells_with_the_same_sign_of_a": "7 of 7", "same_strongest_shell": true, "mean_change_in_the_largest_principal_value_percent": 6}}, "host_crystal": {"space_group": "Cmc2_1", "primitive_cell_Å": ["0.0000 0.0000 4.8559", "4.4423 2.7505 0.0000", "-4.4423 2.7505 0.0000"], "supercell_matrix": [[-2, 2, 1], [-2, -2, -1], [0, -2, 1]], "nearest_image_Å": 13.5}, "run_times": ["a rough start in PBEsol or PBEsol+U, an HSE06 relaxation, and the couplings in HSE06 and then in the three other methods, in VASP (159 atoms): 4,928 s on 16 vCPUs (AMD EPYC)."]}